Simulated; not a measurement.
{"material": "amorphous Hf₀.₅Y₀.₅O₁.₀₇N₀.₄₆ on 4H-SiC", "family": "amorphous insulators on GaN and silicon carbide", "design": {"channel": "4H-SiC", "host": "Hf", "guest": "Y", "share": 0.5, "nitrogen": 0.3}, "what": "one periodic stack of amorphous Hf₀.₅Y₀.₅O₁.₀₇N₀.₄₆ and 4H-SiC(0001), with two interfaces", "formula": "Hf19Y19C120H24N21O47Si120", "method": "Quenched from the melt with the learned potential PET-MAD, and partly relaxed in r²SCAN with the channel's inner planes held. The barriers use this stack's line-up, HSE06 edges for the channel, and dielectric-dependent PBE0 edges for the vibrating glass. The channel is two mirrored halves, whose backs are capped with hydrogen and face each other across a gap.", "check_against_measurements": {"summary": "Barriers for holes were compared with 18 photoemission values from three groups, mostly of simple oxides on GaN. A change of insulator within one group's values was 0.63 eV off, against 1.03 eV for predicting no change, but among the metal oxides alone it was hardly better than predicting no change. Barriers for electrons failed the same check (1.6 eV off, no better than no change), and oxynitrides, the interface's own dipole and the other properties are unchecked.", "properties": {"barrier for holes": {"bar": "missed, with an error in a change of 0.63 eV, where 0.5 was allowed and predicting no change gives 1.03", "least_change_taken_as_resolved": "0.65 eV"}}, "failed": {"barrier for electrons": "an error in a change of 1.63 eV, against a bar of 0.50 and 1.60 for predicting no change"}}, "known_limit": "Against 12 measured cases on GaN and SiC, ten of this method's conduction edges were within about 0.8 eV, as often high as low. MgO's was about 3 eV too low, and that of an oxide of Al and Ti 1.5 eV too high. So a change in the barrier for electrons between insulators was no better than predicting none.", "caveats": ["By our own rule, a cell is partly crystallised if its cations' strongest Bragg peak is over half a perfect crystal's. Glassy ones have 0.15 to 0.4 of it, and some lie between.", "The hybrid's gaps of these glasses can miss those of real films by about 2 eV either way. Silica's is 9.9 eV against a measured 8.9 (Afanas'ev and Stesmans, 2000), and MgO's barriers on GaN are 2.3 eV for holes and 0.1 for electrons, against a measured 1.2 and 2.8 (Supardan and colleagues, 2019)."], "against_photoemission": "This very pair wasn't compared. In the check's Al₂Hf₂O₇ on 4H-SiC, the insulator's conduction edge over the channel's valence edge is 0.24 eV below one group's measured value, and the barrier for holes is 1.01 eV above one group's measured value. In the check's HfO₂ on 4H-SiC, the insulator's conduction edge over the channel's valence edge is 0.23 eV above one group's measured value, and the barrier for holes is 0.57 eV above one group's measured value. Nitrogen moves the valence edge, and this design may miss by another amount.", "quench_ps": 13.8, "partly_crystallised": false, "strongest_bragg_peak_of_the_cations": 0.445, "barriers_ev": {"electrons": 0.639, "holes": 0.397}, "r2scan_gap_at_one_k_point_ev": 0.6, "largest_force_left_ev_angstrom": 0.125, "structure_from_learned_potential": {"lattice_angstrom": [[9.228, 5.328, 0.0], [-9.228, 5.328, 0.0], [0.0, 0.0, 44.777]], "sites_fractional": [["Si", 0.9989, 0.4988, 0.6128], ["Si", 0.1691, 0.8323, 0.6116], ["Si", 0.0009, 0.9991, 0.6137], ["Si", 0.162, 0.3286, 0.6135], ["Si", 0.3316, 0.6641, 0.6123], ["Si", 0.333, 0.1639, 0.612], ["Si", 0.4953, 0.4966, 0.6139], ["Si", 0.6648, 0.8312, 0.6132], ["Si", 0.4995, 0.9962, 0.6106], ["Si", 0.6673, 0.3327, 0.6112], ["Si", 0.8347, 0.6682, 0.6136], ["Si", 0.8353, 0.1655, 0.6115], ["C", 0.1661, 0.6647, 0.5979], ["C", 0.3339, 0.9987, 0.5972], ["C", 0.1655, 0.165, 0.5986], ["C", 0.3296, 0.4961, 0.5988], ["C", 0.499, 0.8297, 0.5976], ["C", 0.4997, 0.3327, 0.5982], ["C", 0.665, 0.6641, 0.5989], ["C", 0.8335, 0.9964, 0.5985], ["C", 0.6664, 0.1653, 0.5975], ["C", 0.8332, 0.5006, 0.5982], ["C", 0.0014, 0.8335, 0.5986], ["C", 0.0007, 0.3335, 0.5979], ["Si", 0.1664, 0.6661, 0.5559], ["Si", 0.3333, 0.9999, 0.5555], ["Si", 0.1662, 0.1664, 0.5563], ["Si", 0.3326, 0.4991, 0.5564], ["Si", 0.4998, 0.8323, 0.5558], ["Si", 0.5, 0.3337, 0.5561], ["Si", 0.6663, 0.666, 0.5566], ["Si", 0.8334, 0.9996, 0.5562], ["Si", 0.6673, 0.1666, 0.5556], ["Si", 0.8333, 0.5005, 0.5561], ["Si", 0.9999, 0.8334, 0.5563], ["Si", 0.0001, 0.3332, 0.556], ["C", 0.1667, 0.5, 0.5419], ["C", 0.3333, 0.8333, 0.5419], ["C", 0.1667, 1.0, 0.5419], ["C", 0.3333, 0.3333, 0.5419], ["C", 0.5, 0.6667, 0.5419], ["C", 0.5, 0.1667, 0.5419], ["C", 0.6667, 0.5, 0.5419], ["C", 0.8333, 0.8333, 0.5419], ["C", 0.6667, 1.0, 0.5419], ["C", 0.8333, 0.3333, 0.5419], ["C", 0.0, 0.6667, 0.5419], ["C", 0.0, 0.1667, 0.5419], ["Si", 0.1667, 0.5, 0.4996], ["Si", 0.3333, 0.8333, 0.4996], ["Si", 0.1667, 1.0, 0.4996], ["Si", 0.3333, 0.3333, 0.4996], ["Si", 0.5, 0.6667, 0.4996], ["Si", 0.5, 0.1667, 0.4996], ["Si", 0.6667, 0.5, 0.4996], ["Si", 0.8333, 0.8333, 0.4996], ["Si", 0.6667, 1.0, 0.4996], ["Si", 0.8333, 0.3333, 0.4996], ["Si", 0.0, 0.6667, 0.4996], ["Si", 0.0, 0.1667, 0.4996], ["C", 0.1667, 0.6667, 0.4855], ["C", 0.3333, 0.0, 0.4855], ["C", 0.1667, 0.1667, 0.4855], ["C", 0.3333, 0.5, 0.4855], ["C", 0.5, 0.8333, 0.4855], ["C", 0.5, 0.3333, 0.4855], ["C", 0.6667, 0.6667, 0.4855], ["C", 0.8333, 0.0, 0.4855], ["C", 0.6667, 0.1667, 0.4855], ["C", 0.8333, 0.5, 0.4855], ["C", 0.0, 0.8333, 0.4855], ["C", 0.0, 0.3333, 0.4855], ["Si", 0.1667, 0.6667, 0.4433], ["Si", 0.3333, 0.0, 0.4433], ["Si", 0.1667, 0.1667, 0.4433], ["Si", 0.3333, 0.5, 0.4433], ["Si", 0.5, 0.8333, 0.4433], ["Si", 0.5, 0.3333, 0.4433], ["Si", 0.6667, 0.6667, 0.4433], ["Si", 0.8333, 0.0, 0.4433], ["Si", 0.6667, 0.1667, 0.4433], ["Si", 0.8333, 0.5, 0.4433], ["Si", 0.0, 0.8333, 0.4433], ["Si", 0.0, 0.3333, 0.4433], ["C", 1.0, 0.5, 0.4294], ["C", 0.1667, 0.8333, 0.4294], ["C", 0.0, 0.0, 0.4294], ["C", 0.1667, 0.3333, 0.4294], ["C", 0.3333, 0.6667, 0.4294], ["C", 0.3333, 0.1667, 0.4294], ["C", 0.5, 0.5, 0.4294], ["C", 0.6667, 0.8333, 0.4294], ["C", 0.5, 1.0, 0.4294], ["C", 0.6667, 0.3333, 0.4294], ["C", 0.8333, 0.6667, 0.4294], ["C", 0.8333, 0.1667, 0.4294], ["Si", 1.0, 0.5, 0.3871], ["Si", 0.1667, 0.8333, 0.3871], ["Si", 0.0, 0.0, 0.3871], ["Si", 0.1667, 0.3333, 0.3871], ["Si", 0.3333, 0.6667, 0.3871], ["Si", 0.3333, 0.1667, 0.3871], ["Si", 0.5, 0.5, 0.3871], ["Si", 0.6667, 0.8333, 0.3871], ["Si", 0.5, 1.0, 0.3871], ["Si", 0.6667, 0.3333, 0.3871], ["Si", 0.8333, 0.6667, 0.3871], ["Si", 0.8333, 0.1667, 0.3871], ["C", 0.1667, 0.6667, 0.373], ["C", 0.3333, 0.0, 0.373], ["C", 0.1667, 0.1667, 0.373], ["C", 0.3333, 0.5, 0.373], ["C", 0.5, 0.8333, 0.373], ["C", 0.5, 0.3333, 0.373], ["C", 0.6667, 0.6667, 0.373], ["C", 0.8333, 0.0, 0.373], ["C", 0.6667, 0.1667, 0.373], ["C", 0.8333, 0.5, 0.373], ["C", 0.0, 0.8333, 0.373], ["C", 0.0, 0.3333, 0.373], ["H", 0.1667, 0.6667, 0.3491], ["H", 0.3333, 0.0, 0.3491], ["H", 0.1667, 0.1667, 0.3491], ["H", 0.3333, 0.5, 0.3491], ["H", 0.5, 0.8333, 0.3491], ["H", 0.5, 0.3333, 0.3491], ["H", 0.6667, 0.6667, 0.3491], ["H", 0.8333, 0.0, 0.3491], ["H", 0.6667, 0.1667, 0.3491], ["H", 0.8333, 0.5, 0.3491], ["H", 0.0, 0.8333, 0.3491], ["H", 0.0, 0.3333, 0.3491], ["Si", 0.0003, 0.5036, 0.001], ["Si", 0.1643, 0.8368, 0.0008], ["Si", 0.0013, 0.0071, 0.9985], ["Si", 0.1689, 0.3408, 1.0], ["Si", 0.3347, 0.6721, 0.001], ["Si", 0.3326, 0.1686, 0.0014], ["Si", 0.4976, 0.5059, 0.9994], ["Si", 0.6679, 0.84, 0.9995], ["Si", 0.5016, 0.0056, 0.0012], ["Si", 0.6662, 0.3391, 0.9983], ["Si", 0.8346, 0.6722, 0.9991], ["Si", 0.8348, 0.1736, 0.9996], ["C", 0.1677, 0.6709, 0.0143], ["C", 0.3334, 0.0022, 0.0146], ["C", 0.1667, 0.1711, 0.0139], ["C", 0.3348, 0.5063, 0.0144], ["C", 0.502, 0.8383, 0.0142], ["C", 0.4995, 0.3388, 0.0132], ["C", 0.6668, 0.6714, 0.0126], ["C", 0.8339, 0.0052, 0.0131], ["C", 0.6677, 0.1729, 0.0135], ["C", 0.8323, 0.5044, 0.0135], ["C", 0.9986, 0.8386, 0.0139], ["C", 0.0002, 0.3368, 0.0142], ["Si", 0.1668, 0.6672, 0.0565], ["Si", 0.3333, 0.0002, 0.0566], ["Si", 0.1663, 0.1671, 0.0561], ["Si", 0.3336, 0.5009, 0.0564], ["Si", 0.5006, 0.8341, 0.0565], ["Si", 0.5001, 0.3346, 0.0559], ["Si", 0.6668, 0.6674, 0.0558], ["Si", 0.8336, 0.0008, 0.0559], ["Si", 0.6672, 0.1681, 0.056], ["Si", 0.8328, 0.5007, 0.0559], ["Si", 0.9995, 0.8342, 0.0561], ["Si", 0.9998, 0.3335, 0.0563], ["C", 0.1667, 0.5, 0.0702], ["C", 0.3333, 0.8333, 0.0702], ["C", 0.1667, 1.0, 0.0702], ["C", 0.3333, 0.3333, 0.0702], ["C", 0.5, 0.6667, 0.0702], ["C", 0.5, 0.1667, 0.0702], ["C", 0.6667, 0.5, 0.0702], ["C", 0.8333, 0.8333, 0.0702], ["C", 0.6667, 1.0, 0.0702], ["C", 0.8333, 0.3333, 0.0702], ["C", 0.0, 0.6667, 0.0702], ["C", 0.0, 0.1667, 0.0702], ["Si", 0.1667, 0.5, 0.1125], ["Si", 0.3333, 0.8333, 0.1125], ["Si", 0.1667, 1.0, 0.1125], ["Si", 0.3333, 0.3333, 0.1125], ["Si", 0.5, 0.6667, 0.1125], ["Si", 0.5, 0.1667, 0.1125], ["Si", 0.6667, 0.5, 0.1125], ["Si", 0.8333, 0.8333, 0.1125], ["Si", 0.6667, 1.0, 0.1125], ["Si", 0.8333, 0.3333, 0.1125], ["Si", 0.0, 0.6667, 0.1125], ["Si", 0.0, 0.1667, 0.1125], ["C", 0.1667, 0.6667, 0.1265], ["C", 0.3333, 0.0, 0.1265], ["C", 0.1667, 0.1667, 0.1265], ["C", 0.3333, 0.5, 0.1265], ["C", 0.5, 0.8333, 0.1265], ["C", 0.5, 0.3333, 0.1265], ["C", 0.6667, 0.6667, 0.1265], ["C", 0.8333, 0.0, 0.1265], ["C", 0.6667, 0.1667, 0.1265], ["C", 0.8333, 0.5, 0.1265], ["C", 0.0, 0.8333, 0.1265], ["C", 0.0, 0.3333, 0.1265], ["Si", 0.1667, 0.6667, 0.1687], ["Si", 0.3333, 0.0, 0.1687], ["Si", 0.1667, 0.1667, 0.1687], ["Si", 0.3333, 0.5, 0.1687], ["Si", 0.5, 0.8333, 0.1687], ["Si", 0.5, 0.3333, 0.1687], ["Si", 0.6667, 0.6667, 0.1687], ["Si", 0.8333, 0.0, 0.1687], ["Si", 0.6667, 0.1667, 0.1687], ["Si", 0.8333, 0.5, 0.1687], ["Si", 0.0, 0.8333, 0.1687], ["Si", 0.0, 0.3333, 0.1687], ["C", 1.0, 0.5, 0.1826], ["C", 0.1667, 0.8333, 0.1826], ["C", 0.0, 0.0, 0.1826], ["C", 0.1667, 0.3333, 0.1826], ["C", 0.3333, 0.6667, 0.1826], ["C", 0.3333, 0.1667, 0.1826], ["C", 0.5, 0.5, 0.1826], ["C", 0.6667, 0.8333, 0.1826], ["C", 0.5, 1.0, 0.1826], ["C", 0.6667, 0.3333, 0.1826], ["C", 0.8333, 0.6667, 0.1826], ["C", 0.8333, 0.1667, 0.1826], ["Si", 1.0, 0.5, 0.2249], ["Si", 0.1667, 0.8333, 0.2249], ["Si", 0.0, 0.0, 0.2249], ["Si", 0.1667, 0.3333, 0.2249], ["Si", 0.3333, 0.6667, 0.2249], ["Si", 0.3333, 0.1667, 0.2249], ["Si", 0.5, 0.5, 0.2249], ["Si", 0.6667, 0.8333, 0.2249], ["Si", 0.5, 1.0, 0.2249], ["Si", 0.6667, 0.3333, 0.2249], ["Si", 0.8333, 0.6667, 0.2249], ["Si", 0.8333, 0.1667, 0.2249], ["C", 0.1667, 0.6667, 0.239], ["C", 0.3333, 0.0, 0.239], ["C", 0.1667, 0.1667, 0.239], ["C", 0.3333, 0.5, 0.239], ["C", 0.5, 0.8333, 0.239], ["C", 0.5, 0.3333, 0.239], ["C", 0.6667, 0.6667, 0.239], ["C", 0.8333, 0.0, 0.239], ["C", 0.6667, 0.1667, 0.239], ["C", 0.8333, 0.5, 0.239], ["C", 0.0, 0.8333, 0.239], ["C", 0.0, 0.3333, 0.239], ["H", 0.1667, 0.6667, 0.2629], ["H", 0.3333, 0.0, 0.2629], ["H", 0.1667, 0.1667, 0.2629], ["H", 0.3333, 0.5, 0.2629], ["H", 0.5, 0.8333, 0.2629], ["H", 0.5, 0.3333, 0.2629], ["H", 0.6667, 0.6667, 0.2629], ["H", 0.8333, 0.0, 0.2629], ["H", 0.6667, 0.1667, 0.2629], ["H", 0.8333, 0.5, 0.2629], ["H", 0.0, 0.8333, 0.2629], ["H", 0.0, 0.3333, 0.2629], ["N", 0.5275, 0.143, 0.7023], ["O", 0.0002, 0.5109, 0.9648], ["N", 0.5466, 0.3827, 0.8848], ["O", 0.4962, 0.8557, 0.9131], ["Hf", 0.6611, 0.6576, 0.6737], ["Hf", 0.3924, 0.1445, 0.7976], ["O", 0.1715, 0.6874, 0.9134], ["Hf", 0.2291, 0.2959, 0.7497], ["O", 0.8796, 0.1084, 0.8268], ["O", 0.1452, 0.6618, 0.7681], ["N", 0.2132, 0.1069, 0.768], ["Hf", 0.8509, 0.509, 0.6793], ["O", 0.8097, 0.6288, 0.7625], ["O", 0.8451, 0.8964, 0.7836], ["N", 0.6574, 0.6888, 0.91], ["N", 0.6574, 0.4836, 0.697], ["O", 0.2472, 0.8175, 0.8577], ["O", 0.0152, 0.2919, 0.8841], ["Y", 0.7036, 0.1913, 0.7417], ["O", 0.3378, 0.1629, 0.6479], ["Y", 0.0541, 0.0734, 0.8077], ["Y", 0.0595, 0.8149, 0.7542], ["O", 0.3323, 0.1581, 0.9646], ["O", 0.6366, 0.7213, 0.7166], ["Y", 0.3861, 0.8064, 0.7517], ["O", 0.6674, 0.8441, 0.9618], ["Y", 0.602, 0.4849, 0.7437], ["N", 0.5927, 0.6544, 0.8276], ["O", 0.4364, 0.1173, 0.8447], ["O", 0.1118, 0.2926, 0.7862], ["Hf", 0.8286, 0.8535, 0.9309], ["O", 0.1228, 0.3429, 0.7167], ["O", 0.1819, 0.8368, 0.6479], ["Hf", 0.6266, 0.5937, 0.8694], ["O", 0.8423, 0.6815, 0.9617], ["N", 0.841, 0.6757, 0.6521], ["N", 0.9799, 0.6511, 0.7096], ["N", 0.0461, 0.7964, 0.8142], ["O", 0.9069, 0.484, 0.9047], ["Hf", 0.4756, 0.6536, 0.9297], ["Y", 0.3148, 0.2104, 0.8674], ["Y", 0.0413, 0.499, 0.7316], ["N", 0.3404, 0.944, 0.7841], ["N", 0.4841, 0.4901, 0.6526], ["Y", 0.4895, 0.3365, 0.935], ["O", 0.6621, 0.8256, 0.6495], ["O", 0.4002, 0.4768, 0.7636], ["N", 0.8233, 0.6163, 0.8592], ["O", 0.3125, 0.2762, 0.8229], ["O", 0.8437, 0.3407, 0.7026], ["O", 0.1748, 0.3551, 0.9644], ["Hf", 0.3647, 0.1091, 0.7326], ["O", 0.2292, 0.2003, 0.9137], ["O", 0.9917, 0.496, 0.6487], ["Y", 0.8035, 0.6777, 0.8071], ["O", 0.0049, 0.0019, 0.6503], ["Y", 0.6428, 0.8814, 0.8089], ["Hf", 0.4882, 0.2987, 0.6779], ["N", 0.0037, 0.0126, 0.9597], ["Y", 0.0056, 0.1447, 0.6869], ["Hf", 0.7748, 0.9081, 0.7358], ["O", 0.5038, 0.0016, 0.964], ["Hf", 0.984, 0.6387, 0.9358], ["Y", 0.0361, 0.225, 0.9301], ["Hf", 0.3246, 0.8401, 0.9385], ["Y", 0.3421, 0.8432, 0.6795], ["O", 0.095, 0.0151, 0.8557], ["O", 0.3467, 0.5369, 0.8976], ["Hf", 0.22, 0.7471, 0.8107], ["O", 0.5046, 0.9905, 0.6468], ["N", 0.3445, 0.2758, 0.7119], ["Hf", 0.0456, 0.8109, 0.8593], ["O", 0.4892, 0.5116, 0.9618], ["O", 0.8327, 0.1749, 0.9624], ["O", 0.3483, 0.6866, 0.9636], ["O", 0.1466, 0.3204, 0.6502], ["O", 0.8841, 0.3573, 0.7658], ["N", 0.161, 0.8373, 0.9624], ["N", 0.1632, 0.5387, 0.8295], ["Y", 0.0453, 0.8537, 0.6825], ["O", 0.0005, 0.8339, 0.9111], ["Y", 0.9656, 0.3499, 0.8084], ["Hf", 0.7431, 0.3867, 0.8773], ["Y", 0.2955, 0.4902, 0.6809], ["Hf", 0.1691, 0.013, 0.9358], ["Y", 0.1495, 0.5268, 0.8787], ["O", 0.3276, 0.6632, 0.6489], ["Y", 0.3534, 0.5102, 0.8102], ["O", 0.6684, 0.3247, 0.6482], ["O", 0.608, 0.9614, 0.8517], ["O", 0.8086, 0.3054, 0.8456], ["Y", 0.6992, 0.145, 0.6721], ["O", 0.3343, 0.0005, 0.9097], ["O", 0.9737, 0.9537, 0.7184], ["Hf", 0.6729, 0.0513, 0.9318], ["O", 0.3027, 0.6596, 0.7113], ["N", 0.6574, 0.1616, 0.8963], ["N", 0.8238, 0.0214, 0.9088], ["N", 0.5367, 0.2524, 0.765], ["Hf", 0.817, 0.1324, 0.8683], ["N", 0.7887, 0.0618, 0.708], ["O", 0.4088, 0.7349, 0.7969], ["Hf", 0.46, 0.989, 0.8726], ["N", 0.2388, 0.9044, 0.7171], ["O", 0.6559, 0.3399, 0.962], ["O", 0.6329, 0.9542, 0.7611]]}, "structure_after_r2scan": {"lattice_angstrom": [[9.228, 5.328, 0.0], [-9.228, 5.328, 0.0], [0.0, 0.0, 44.777]], "sites_fractional": [["Si", 0.9973, 0.4973, 0.6126], ["Si", 0.1696, 0.8303, 0.6119], ["Si", 0.003, 0.9968, 0.6142], ["Si", 0.162, 0.3249, 0.6136], ["Si", 0.3298, 0.6608, 0.6123], ["Si", 0.3329, 0.1611, 0.6118], ["Si", 0.4944, 0.4932, 0.6142], ["Si", 0.6608, 0.8252, 0.6136], ["Si", 0.4977, 0.9916, 0.6105], ["Si", 0.6667, 0.3311, 0.6115], ["Si", 0.8347, 0.6656, 0.6142], ["Si", 0.8339, 0.1635, 0.6031], ["C", 0.1646, 0.662, 0.598], ["C", 0.334, 0.9965, 0.5972], ["C", 0.1652, 0.1625, 0.5986], ["C", 0.3286, 0.4932, 0.599], ["C", 0.498, 0.8265, 0.5975], ["C", 0.4995, 0.3302, 0.5983], ["C", 0.6647, 0.6617, 0.5992], ["C", 0.8323, 0.9943, 0.5995], ["C", 0.6655, 0.163, 0.5973], ["C", 0.8322, 0.4981, 0.5982], ["C", 0.0012, 0.8315, 0.599], ["C", 0.0004, 0.3315, 0.5977], ["Si", 0.1661, 0.6661, 0.5561], ["Si", 0.3329, 0.9988, 0.5557], ["Si", 0.1668, 0.1659, 0.5564], ["Si", 0.3328, 0.4984, 0.5566], ["Si", 0.4988, 0.8308, 0.5559], ["Si", 0.5002, 0.3339, 0.5562], ["Si", 0.6655, 0.6649, 0.5568], ["Si", 0.8332, 0.9981, 0.5554], ["Si", 0.6659, 0.1664, 0.5546], ["Si", 0.833, 0.5008, 0.5562], ["Si", 0.0006, 0.8331, 0.5566], ["Si", 0.0012, 0.3342, 0.555], ["C", 0.1667, 0.5, 0.5419], ["C", 0.3333, 0.8333, 0.5419], ["C", 0.1667, 1.0, 0.5419], ["C", 0.3333, 0.3333, 0.5419], ["C", 0.5, 0.6667, 0.5419], ["C", 0.5, 0.1667, 0.5419], ["C", 0.6667, 0.5, 0.5419], ["C", 0.8333, 0.8333, 0.5419], ["C", 0.6667, 1.0, 0.5419], ["C", 0.8333, 0.3333, 0.5419], ["C", 0.0, 0.6667, 0.5419], ["C", 0.0, 0.1667, 0.5419], ["Si", 0.1667, 0.5, 0.4996], ["Si", 0.3333, 0.8333, 0.4996], ["Si", 0.1667, 1.0, 0.4996], ["Si", 0.3333, 0.3333, 0.4996], ["Si", 0.5, 0.6667, 0.4996], ["Si", 0.5, 0.1667, 0.4996], ["Si", 0.6667, 0.5, 0.4996], ["Si", 0.8333, 0.8333, 0.4996], ["Si", 0.6667, 1.0, 0.4996], ["Si", 0.8333, 0.3333, 0.4996], ["Si", 0.0, 0.6667, 0.4996], ["Si", 0.0, 0.1667, 0.4996], ["C", 0.1667, 0.6667, 0.4855], ["C", 0.3333, 0.0, 0.4855], ["C", 0.1667, 0.1667, 0.4855], ["C", 0.3333, 0.5, 0.4855], ["C", 0.5, 0.8333, 0.4855], ["C", 0.5, 0.3333, 0.4855], ["C", 0.6667, 0.6667, 0.4855], ["C", 0.8333, 0.0, 0.4855], ["C", 0.6667, 0.1667, 0.4855], ["C", 0.8333, 0.5, 0.4855], ["C", 0.0, 0.8333, 0.4855], ["C", 0.0, 0.3333, 0.4855], ["Si", 0.1667, 0.6667, 0.4433], ["Si", 0.3333, 0.0, 0.4433], ["Si", 0.1667, 0.1667, 0.4433], ["Si", 0.3333, 0.5, 0.4433], ["Si", 0.5, 0.8333, 0.4433], ["Si", 0.5, 0.3333, 0.4433], ["Si", 0.6667, 0.6667, 0.4433], ["Si", 0.8333, 0.0, 0.4433], ["Si", 0.6667, 0.1667, 0.4433], ["Si", 0.8333, 0.5, 0.4433], ["Si", 0.0, 0.8333, 0.4433], ["Si", 0.0, 0.3333, 0.4433], ["C", 1.0, 0.5, 0.4294], ["C", 0.1667, 0.8333, 0.4294], ["C", 0.0, 0.0, 0.4294], ["C", 0.1667, 0.3333, 0.4294], ["C", 0.3333, 0.6667, 0.4294], ["C", 0.3333, 0.1667, 0.4294], ["C", 0.5, 0.5, 0.4294], ["C", 0.6667, 0.8333, 0.4294], ["C", 0.5, 1.0, 0.4294], ["C", 0.6667, 0.3333, 0.4294], ["C", 0.8333, 0.6667, 0.4294], ["C", 0.8333, 0.1667, 0.4294], ["Si", 1.0, 0.5, 0.3871], ["Si", 0.1667, 0.8333, 0.3871], ["Si", 0.0, 0.0, 0.3871], ["Si", 0.1667, 0.3333, 0.3871], ["Si", 0.3333, 0.6667, 0.3871], ["Si", 0.3333, 0.1667, 0.3871], ["Si", 0.5, 0.5, 0.3871], ["Si", 0.6667, 0.8333, 0.3871], ["Si", 0.5, 1.0, 0.3871], ["Si", 0.6667, 0.3333, 0.3871], ["Si", 0.8333, 0.6667, 0.3871], ["Si", 0.8333, 0.1667, 0.3871], ["C", 0.1667, 0.6667, 0.373], ["C", 0.3333, 0.0, 0.373], ["C", 0.1667, 0.1667, 0.373], ["C", 0.3333, 0.5, 0.373], ["C", 0.5, 0.8333, 0.373], ["C", 0.5, 0.3333, 0.373], ["C", 0.6667, 0.6667, 0.373], ["C", 0.8333, 0.0, 0.373], ["C", 0.6667, 0.1667, 0.373], ["C", 0.8333, 0.5, 0.373], ["C", 0.0, 0.8333, 0.373], ["C", 0.0, 0.3333, 0.373], ["H", 0.1667, 0.6667, 0.3491], ["H", 0.3333, 0.0, 0.3491], ["H", 0.1667, 0.1667, 0.3491], ["H", 0.3333, 0.5, 0.3491], ["H", 0.5, 0.8333, 0.3491], ["H", 0.5, 0.3333, 0.3491], ["H", 0.6667, 0.6667, 0.3491], ["H", 0.8333, 0.0, 0.3491], ["H", 0.6667, 0.1667, 0.3491], ["H", 0.8333, 0.5, 0.3491], ["H", 0.0, 0.8333, 0.3491], ["H", 0.0, 0.3333, 0.3491], ["Si", 0.0007, 0.5024, 0.001], ["Si", 0.1652, 0.8355, 0.0007], ["Si", 0.0021, 0.0056, 0.9985], ["Si", 0.1694, 0.3393, 0.0002], ["Si", 0.3347, 0.6704, 0.001], ["Si", 0.3332, 0.1676, 0.0014], ["Si", 0.4979, 0.5043, 0.9999], ["Si", 0.6682, 0.8384, 0.9996], ["Si", 0.5018, 0.0039, 0.001], ["Si", 0.6663, 0.3376, 0.9984], ["Si", 0.8351, 0.6705, 0.9994], ["Si", 0.8354, 0.1722, 0.9997], ["C", 0.1679, 0.6694, 0.0144], ["C", 0.3343, 0.0015, 0.0146], ["C", 0.1675, 0.1701, 0.014], ["C", 0.3348, 0.505, 0.0146], ["C", 0.5022, 0.837, 0.0142], ["C", 0.4999, 0.3375, 0.0134], ["C", 0.6674, 0.6702, 0.0128], ["C", 0.8344, 0.004, 0.0132], ["C", 0.6681, 0.1715, 0.0134], ["C", 0.8327, 0.5029, 0.0136], ["C", 0.9993, 0.8371, 0.0139], ["C", 0.0006, 0.3358, 0.0142], ["Si", 0.1669, 0.667, 0.0564], ["Si", 0.3333, 0.9999, 0.0565], ["Si", 0.1663, 0.1668, 0.056], ["Si", 0.3335, 0.5007, 0.0564], ["Si", 0.5006, 0.8339, 0.0563], ["Si", 0.5, 0.3343, 0.0559], ["Si", 0.6669, 0.6673, 0.0558], ["Si", 0.8336, 0.0006, 0.0558], ["Si", 0.6671, 0.1678, 0.0559], ["Si", 0.8327, 0.5003, 0.0559], ["Si", 0.9997, 0.834, 0.056], ["Si", 0.9998, 0.3333, 0.0562], ["C", 0.1667, 0.5, 0.0702], ["C", 0.3333, 0.8333, 0.0702], ["C", 0.1667, 1.0, 0.0702], ["C", 0.3333, 0.3333, 0.0702], ["C", 0.5, 0.6667, 0.0702], ["C", 0.5, 0.1667, 0.0702], ["C", 0.6667, 0.5, 0.0702], ["C", 0.8333, 0.8333, 0.0702], ["C", 0.6667, 1.0, 0.0702], ["C", 0.8333, 0.3333, 0.0702], ["C", 0.0, 0.6667, 0.0702], ["C", 0.0, 0.1667, 0.0702], ["Si", 0.1667, 0.5, 0.1125], ["Si", 0.3333, 0.8333, 0.1125], ["Si", 0.1667, 1.0, 0.1125], ["Si", 0.3333, 0.3333, 0.1125], ["Si", 0.5, 0.6667, 0.1125], ["Si", 0.5, 0.1667, 0.1125], ["Si", 0.6667, 0.5, 0.1125], ["Si", 0.8333, 0.8333, 0.1125], ["Si", 0.6667, 1.0, 0.1125], ["Si", 0.8333, 0.3333, 0.1125], ["Si", 0.0, 0.6667, 0.1125], ["Si", 0.0, 0.1667, 0.1125], ["C", 0.1667, 0.6667, 0.1265], ["C", 0.3333, 0.0, 0.1265], ["C", 0.1667, 0.1667, 0.1265], ["C", 0.3333, 0.5, 0.1265], ["C", 0.5, 0.8333, 0.1265], ["C", 0.5, 0.3333, 0.1265], ["C", 0.6667, 0.6667, 0.1265], ["C", 0.8333, 0.0, 0.1265], ["C", 0.6667, 0.1667, 0.1265], ["C", 0.8333, 0.5, 0.1265], ["C", 0.0, 0.8333, 0.1265], ["C", 0.0, 0.3333, 0.1265], ["Si", 0.1667, 0.6667, 0.1687], ["Si", 0.3333, 0.0, 0.1687], ["Si", 0.1667, 0.1667, 0.1687], ["Si", 0.3333, 0.5, 0.1687], ["Si", 0.5, 0.8333, 0.1687], ["Si", 0.5, 0.3333, 0.1687], ["Si", 0.6667, 0.6667, 0.1687], ["Si", 0.8333, 0.0, 0.1687], ["Si", 0.6667, 0.1667, 0.1687], ["Si", 0.8333, 0.5, 0.1687], ["Si", 0.0, 0.8333, 0.1687], ["Si", 0.0, 0.3333, 0.1687], ["C", 1.0, 0.5, 0.1826], ["C", 0.1667, 0.8333, 0.1826], ["C", 0.0, 0.0, 0.1826], ["C", 0.1667, 0.3333, 0.1826], ["C", 0.3333, 0.6667, 0.1826], ["C", 0.3333, 0.1667, 0.1826], ["C", 0.5, 0.5, 0.1826], ["C", 0.6667, 0.8333, 0.1826], ["C", 0.5, 1.0, 0.1826], ["C", 0.6667, 0.3333, 0.1826], ["C", 0.8333, 0.6667, 0.1826], ["C", 0.8333, 0.1667, 0.1826], ["Si", 1.0, 0.5, 0.2249], ["Si", 0.1667, 0.8333, 0.2249], ["Si", 0.0, 0.0, 0.2249], ["Si", 0.1667, 0.3333, 0.2249], ["Si", 0.3333, 0.6667, 0.2249], ["Si", 0.3333, 0.1667, 0.2249], ["Si", 0.5, 0.5, 0.2249], ["Si", 0.6667, 0.8333, 0.2249], ["Si", 0.5, 1.0, 0.2249], ["Si", 0.6667, 0.3333, 0.2249], ["Si", 0.8333, 0.6667, 0.2249], ["Si", 0.8333, 0.1667, 0.2249], ["C", 0.1667, 0.6667, 0.239], ["C", 0.3333, 0.0, 0.239], ["C", 0.1667, 0.1667, 0.239], ["C", 0.3333, 0.5, 0.239], ["C", 0.5, 0.8333, 0.239], ["C", 0.5, 0.3333, 0.239], ["C", 0.6667, 0.6667, 0.239], ["C", 0.8333, 0.0, 0.239], ["C", 0.6667, 0.1667, 0.239], ["C", 0.8333, 0.5, 0.239], ["C", 0.0, 0.8333, 0.239], ["C", 0.0, 0.3333, 0.239], ["H", 0.1667, 0.6667, 0.2629], ["H", 0.3333, 0.0, 0.2629], ["H", 0.1667, 0.1667, 0.2629], ["H", 0.3333, 0.5, 0.2629], ["H", 0.5, 0.8333, 0.2629], ["H", 0.5, 0.3333, 0.2629], ["H", 0.6667, 0.6667, 0.2629], ["H", 0.8333, 0.0, 0.2629], ["H", 0.6667, 0.1667, 0.2629], ["H", 0.8333, 0.5, 0.2629], ["H", 0.0, 0.8333, 0.2629], ["H", 0.0, 0.3333, 0.2629], ["N", 0.5312, 0.1264, 0.702], ["O", 0.0007, 0.5097, 0.9649], ["N", 0.5526, 0.3773, 0.8846], ["O", 0.4969, 0.8504, 0.913], ["Hf", 0.6629, 0.6514, 0.6745], ["Hf", 0.4012, 0.1328, 0.7977], ["O", 0.1691, 0.6846, 0.9131], ["Hf", 0.2367, 0.2876, 0.7506], ["O", 0.8867, 0.0975, 0.8272], ["O", 0.1508, 0.6537, 0.7681], ["N", 0.2206, 0.0963, 0.7679], ["Hf", 0.8524, 0.5013, 0.68], ["O", 0.8209, 0.6177, 0.7635], ["O", 0.85, 0.8862, 0.7836], ["N", 0.6568, 0.6811, 0.9106], ["N", 0.657, 0.475, 0.6971], ["O", 0.2546, 0.8046, 0.8577], ["O", 0.0163, 0.2866, 0.8841], ["Y", 0.7082, 0.18, 0.743], ["O", 0.3373, 0.1586, 0.6476], ["Y", 0.0649, 0.0639, 0.8087], ["Y", 0.0662, 0.8088, 0.7548], ["O", 0.3331, 0.1569, 0.9646], ["O", 0.6474, 0.7169, 0.7172], ["Y", 0.3922, 0.7954, 0.7519], ["O", 0.6689, 0.8425, 0.9618], ["Y", 0.6135, 0.4765, 0.7448], ["N", 0.6002, 0.6443, 0.8279], ["O", 0.4431, 0.1065, 0.8447], ["O", 0.1218, 0.2853, 0.7867], ["Hf", 0.8294, 0.8471, 0.9312], ["O", 0.1314, 0.3403, 0.7177], ["O", 0.1861, 0.8343, 0.6481], ["Hf", 0.6396, 0.5895, 0.87], ["O", 0.8425, 0.6782, 0.9621], ["N", 0.8412, 0.6694, 0.6526], ["N", 0.9845, 0.6432, 0.7094], ["N", 0.0577, 0.7951, 0.8145], ["O", 0.9057, 0.4749, 0.9056], ["Hf", 0.4754, 0.6488, 0.9302], ["Y", 0.3219, 0.1991, 0.8679], ["Y", 0.043, 0.4894, 0.7327], ["N", 0.3519, 0.9338, 0.7847], ["N", 0.4848, 0.4842, 0.653], ["Y", 0.4895, 0.3371, 0.935], ["O", 0.661, 0.8194, 0.6498], ["O", 0.4109, 0.4636, 0.7643], ["N", 0.8372, 0.6196, 0.8599], ["O", 0.3143, 0.2591, 0.823], ["O", 0.8445, 0.3333, 0.7033], ["O", 0.1762, 0.3515, 0.9646], ["Hf", 0.3679, 0.0988, 0.7322], ["O", 0.2316, 0.1966, 0.9134], ["O", 0.9865, 0.4832, 0.6483], ["Y", 0.8146, 0.6734, 0.8078], ["O", 0.0029, 0.9976, 0.6507], ["Y", 0.6473, 0.8708, 0.8091], ["Hf", 0.4869, 0.2931, 0.6775], ["N", 0.006, 0.0098, 0.9598], ["Y", 0.0217, 0.1377, 0.6896], ["Hf", 0.7824, 0.9017, 0.7367], ["O", 0.5036, 0.9977, 0.9638], ["Hf", 0.9827, 0.6346, 0.9358], ["Y", 0.0401, 0.2237, 0.9302], ["Hf", 0.3246, 0.8355, 0.9381], ["Y", 0.3498, 0.8428, 0.6797], ["O", 0.099, 0.007, 0.8567], ["O", 0.3384, 0.5261, 0.9002], ["Hf", 0.2278, 0.7377, 0.8108], ["O", 0.5123, 0.9904, 0.6463], ["N", 0.339, 0.2571, 0.7109], ["Hf", 0.0562, 0.8052, 0.8599], ["O", 0.4898, 0.5096, 0.9626], ["O", 0.8349, 0.1729, 0.9625], ["O", 0.348, 0.6844, 0.9638], ["O", 0.1401, 0.3133, 0.6502], ["O", 0.8913, 0.3426, 0.7663], ["N", 0.1639, 0.8351, 0.9623], ["N", 0.1702, 0.5289, 0.8295], ["Y", 0.0479, 0.8437, 0.683], ["O", 0.002, 0.8308, 0.9117], ["Y", 0.9719, 0.3379, 0.8091], ["Hf", 0.7428, 0.3683, 0.8786], ["Y", 0.295, 0.4866, 0.6806], ["Hf", 0.1714, 0.0114, 0.936], ["Y", 0.1505, 0.5225, 0.879], ["O", 0.3269, 0.6593, 0.6487], ["Y", 0.36, 0.4982, 0.8109], ["O", 0.6683, 0.315, 0.6482], ["O", 0.6132, 0.952, 0.8517], ["O", 0.8127, 0.2975, 0.8456], ["Y", 0.7016, 0.1385, 0.6737], ["O", 0.3357, 0.9968, 0.9089], ["O", 0.9809, 0.9448, 0.7194], ["Hf", 0.6759, 0.0446, 0.9327], ["O", 0.3116, 0.6562, 0.7106], ["N", 0.6601, 0.1529, 0.8964], ["N", 0.8262, 0.0156, 0.9091], ["N", 0.5441, 0.2422, 0.7648], ["Hf", 0.8219, 0.1226, 0.8684], ["N", 0.8005, 0.0565, 0.708], ["O", 0.4151, 0.7215, 0.7963], ["Hf", 0.4651, 0.9778, 0.873], ["N", 0.2428, 0.894, 0.7176], ["O", 0.6548, 0.3386, 0.9621], ["O", 0.6393, 0.9457, 0.7609]]}, "definitions": "The barrier for holes is the channel's valence edge less the insulator's, and that for electrons is the insulator's conduction edge less the channel's. By our own rule, the glass's valence edge passes over one filled level for every 20 anions, which in oxides usually puts it 0.2 to 0.7 eV under the highest, and with nitrogen can put it further. Its conduction edge passes over up to as many empty levels that are spread over fewer than ten atoms.", "run_times": ["r²SCAN and HSE06 on the channel's crystal (8 atoms): 8 s on 16 vCPUs (Intel Xeon).", "melt, quench and vibrations of the glass with PET-MAD, 6 runs (101 atoms): 1,711 to 2,421 s each on 4 vCPUs (AMD EPYC).", "r²SCAN relaxation of the glass in the DFT code, 6 runs (101 atoms): 161 to 929 s each on 16 vCPUs (AMD EPYC, Intel Xeon).", "levels of the glass in the DFT code, once with HSE06 and twice with dielectric-dependent PBE0, 6 runs (101 atoms): 604 to 1,437 s each on 16 vCPUs (AMD EPYC, Intel Xeon).", "melt and quench of the insulator on the channel with PET-MAD, 10 runs (274 atoms): 1,039 to 1,547 s each on 16 vCPUs (AMD EPYC).", "r²SCAN relaxation of the stack in the DFT code, 10 runs (370 atoms): 258 to 1,204 s each on 16 vCPUs (Intel Xeon)."]}